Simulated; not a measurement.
{"formula": "TlNpPuO6", "space_group": "C2/m", "property": "Bader charges", "method": {"name": "r²SCAN+U (U = 1 eV on Np and 1 eV on Pu), with Bader's analysis of the density", "program": "our DFT code", "known_error": "In our tests on over 100 crystals, our DFT code's and VASP's mean charges of an element differed by 0.01 e in the median, and by about 0.3 e at most, in perchlorates, where our DFT code's match a calculation with all the electrons."}, "notes": ["Sites are numbered by element in the order of the structure's list, and are given only where an element's atoms differ by 0.05 e or more.", "A Bader charge is not an oxidation state: in a salt it's usually smaller, and in an alloy it also counts how the atoms share the space.", "Our own script averages the atoms' charges, and gives any maximum of the density on a bond between two like atoms of a non-metal or metalloid to those atoms.", "The values leave out spin–orbit coupling.", "The remaining notes are on the crystal's structure and ground state.", "The ground state's moments on neptunium and plutonium are the spins alone, without the orbital moments that spin–orbit coupling brings. The real moments on neptunium and plutonium, and their order, may be quite different, or they may vanish.", "An order of f orbitals can distort a crystal far more here than it really does.", "With spin–orbit coupling a gap in r²SCAN+U is usually too narrow, so it needn't be nearer the real one than the gap without.", "r²SCAN+U can choose the wrong magnetic order, or give one to a crystal that really has none."], "structure": {"cell": {"a": 13.689, "b": 7.811, "c": 7.934, "beta": 125.04}, "sites": [["Tl", "4i", 0.4508, 0, 0.7158], ["Np", "2a", 0, 0, 0], ["Np", "2c", 0, 0, 0.5], ["Pu", "4e", 0.25, 0.25, 0], ["O", "4i", 0.0621, 0, 0.2843], ["O", "4i", 0.3232, 0, 0.0884], ["O", "8j", 0.1162, 0.1794, 0.6708], ["O", "8j", 0.1219, 0.2014, 0.0506]], "relaxed_in": "r²SCAN+U (U = 1 eV on Np and 1 eV on Pu)", "starting_structure": "a calculated one from the Alexandria database"}, "values": {"mean_charges_e": {"Tl": 0.85, "Np": 2.88, "Pu": 2.66, "O": -1.06}, "charges_of_unlike_sites_e": {"O1": -1.01, "O2": -1.12, "O3": -1.05, "O4": -1.07}, "mean_basin_volumes_Å3": {"Tl": 36.6, "Np": 14.4, "Pu": 15.0, "O": 16.5}}, "ground_state": {"method": "r²SCAN+U", "program": "our DFT code", "energy_above_hull_meV_per_atom": 149, "magnetic_order": "ferrimagnetic"}, "notes_on_the_results": {"notes": ["The basins leave out 5% of the cell, where the density is under 0.001 electrons per bohr³.", "The remaining notes are on the crystal's structure and ground state.", "The crystal's relaxation began in space group Imma with 18 atoms in the primitive cell, and didn't keep that symmetry."]}, "run_times": {"this_property": ["Our DFT code, r²SCAN+U single point with Bader charges (18 atoms, 120 k-points, spin-polarised): 98 s on 16 vCPUs (Intel Xeon)."]}}